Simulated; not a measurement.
{"formula": "NiPdAlF6", "space_group": "C2/c", "property": "electric field gradients and quadrupole couplings", "method": {"name": "r²SCAN+U (U = 2.4 eV on Ni)", "program": "our DFT code", "known_error": "In our tests on 74 crystals, none a known magnet or with a U, 83 quadrupole couplings lay typically 10% from the measured ones, but small ones can be far off, and in four salts with nearly degenerate d orbitals Fe's Mössbauer splittings were mostly 1.6 to 3 times too large."}, "notes": ["The gradients are for atoms at rest. Vzz is the tensor's principal value of largest size. A coupling is the size of eQVzz/h, for the isotope's tabulated quadrupole moment Q (Stone, IAEA, INDC(NDS)-0833, 2021). A site's number counts its element's sites in the structure's order.", "The gradient at Ni is less sure than the known error says. In our repeats of gradients over 0.3 × 10²¹ V/m² that passed our other checks, our DFT code's and VASP's sizes differed by over a quarter at 17 of 48 sites of Ni and 12 of 44 of Ir, against 4% of all others.", "The gradients are those of the magnetic state, whose order, uneven filling of the orbitals or slight distortion can give a site a gradient or an asymmetry that the structure's symmetry forbids. Where it makes a site's atoms differ, the largest is given. An NQR line leaves out the hyperfine field of that order, which would split it.", "The remaining notes are on the crystal's structure and ground state.", "r²SCAN+U can choose the wrong magnetic order, or give one to a crystal that really has none."], "caution": "Some of these results are doubtful; see the notes after them.", "structure": {"cell": {"a": 5.111, "b": 8.846, "c": 10.291, "beta": 95.31}, "sites": [["Ni", "4e", 0, 0.3721, 0.25], ["Pd", "4a", 0, 0, 0], ["Al", "4e", 0, 0.7072, 0.25], ["F", "8f", 0.1493, 0.4464, 0.8495], ["F", "8f", 0.18, 0.1496, 0.8514], ["F", "8f", 0.2273, 0.2197, 0.3465]], "relaxed_in": "r²SCAN+U (U = 2.4 eV on Ni)", "starting_structure": "a calculated one from the Alexandria database"}, "values": {"sites": {"Ni": {"Vzz_1e21_V_per_m2": 1.61, "asymmetry": 0.12, "isotope": "61Ni", "quadrupole_coupling_size_MHz": 6.31, "highest_NQR_line_MHz": 3.16}, "Pd": {"Vzz_1e21_V_per_m2": null}, "Al": {"Vzz_1e21_V_per_m2": -1.17, "asymmetry": 0.31, "Vzz_axis": "towards a neighbouring F", "isotope": "27Al", "quadrupole_coupling_size_MHz": 4.16, "highest_NQR_line_MHz": 1.23}, "F1": {"Vzz_1e21_V_per_m2": -8.22, "asymmetry": 0.45}, "F2": {"Vzz_1e21_V_per_m2": -8.04, "asymmetry": 0.12}, "F3": {"Vzz_1e21_V_per_m2": -6.59, "asymmetry": 0.9}}}, "ground_state": {"method": "r²SCAN+U", "program": "our DFT code", "energy_above_hull_meV_per_atom": 158, "magnetic_order": "antiferromagnetic", "kind_of_order_is_decided_in_this_method": false}, "notes_on_the_results": {"notes": ["In 10²¹ V/m², Vzz comes out as −28.5 (asymmetry 0.12) at Pd. That isn't given as a value, since it's what is left of large parts that cancel, on which our codes have disagreed.", "By Löwdin's projections, Al's p orbital along the axis of Vzz holds 0.37 electrons, and the two across it 0.37 each on average. These counts move charge from anions to cations, so they compare only between sites with like neighbours, and to about 0.03 electron. In our tests an imbalance of under 0.2 electron followed the gradient poorly.", "Where the asymmetry is near 1, Vzz's sign and axis say little.", "The remaining notes are on the crystal's structure and ground state.", "The crystal's relaxation began in space group P-31c with 18 atoms in the primitive cell, and didn't keep that symmetry.", "The magnetic order is undecided, since the lowest states are too close to rank with confidence.", "The crystal has moments on Pd, which has no U, and in our tests on such compounds the gap in r²SCAN+U was typically a third of HSE06's."]}, "run_times": {"this_property": ["Our DFT code, r²SCAN+U single point with electric field gradients (36 atoms, 128 k-points, spin-polarised): 76 s on 16 vCPUs (AMD EPYC).", "Our DFT code, r²SCAN+U single point (36 atoms, 128 k-points, spin-polarised): 81 s on 16 vCPUs (AMD EPYC).", "Together these used 42 vCPU-minutes."]}}